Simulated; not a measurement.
{"formula": "Cs3AuS2", "space_group": "R-3c", "property": "band gap", "method": {"name": "HSE06, without phonons or spin–orbit coupling, but for the values that name the coupling", "program": "dft", "known_error": "In our tests on 150 semiconductors to which it gave 1 to 4 eV, HSE06 missed the measured gap by 0.3 eV on average, and was up to about 1 eV too narrow in ionic ones."}, "notes": ["The change that spin–orbit coupling makes to the gap is from HSE06 made self-consistent with it.", "In our tests on 16 gaps under 4 eV, HSE06 with the coupling was 0.2 eV narrower than measured on average, and it can be 1 eV narrower in an ionic crystal."], "values": {"band_gap_eV": 3.2, "gap_type": "direct", "valence_top_at": "Γ", "conduction_bottom_at": "Γ", "least_direct_gap_eV": 3.2, "band_gap_with_spin_orbit_eV": 3.14, "least_direct_gap_with_spin_orbit_eV": 3.14}, "structure": {"cell": {"a": 9.405, "c": 18.465}, "sites": [["Cs", "18e", 0.2822, 0, 0.25], ["Au", "6b", 0, 0, 0], ["S", "12c", 0, 0, 0.1254]], "relaxed_in": "r²SCAN+rVV10", "starting_structure": "a calculated one, made by putting other elements into a structure from the Materials Project or the Crystallography Open Database and relaxing it with the learned potential PET-OMat"}, "ground_state": {"method": "r²SCAN+rVV10", "program": "dft", "energy_above_hull_meV_per_atom": 0, "band_gap_eV": 2.53, "band_gap_with_spin_orbit_eV": 2.45, "magnetic_order": "none"}, "run_times": {"this_property": ["HSE06 single point with band energies (12 atoms, 3×3×3 k-mesh, bands at 3 k-points): 29 s on 16 vCPUs (Intel Xeon).", "HSE06 single point (12 atoms, 9 k-points): 16 s on 16 vCPUs (Intel Xeon).", "HSE06+SOC single point (12 atoms, 9 k-points): 79 s on 16 vCPUs (Intel Xeon).", "Together these used 33 vCPU-minutes."]}}